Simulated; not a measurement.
{"subject": "Diffusion of one Sb adatom on bare NiAl(110)", "series": ["Adatoms on bare NiAl(110), in which the adatom changes", "Sb adatoms on bare faces of compounds and semiconductors, in which the substrate changes"], "substrate": "The cell has Al₃₂Ni₃₂ and one adatom, in 11.43 × 9.90 Å at 125°, and is 21.6 Å high. The slab was cut from the bulk crystal, with 4 atomic layers. The lowest 2 are held at the bulk's places. Its lattice constants are r²SCAN+rVV10's. The clean slab was relaxed in each semilocal method, also from one random shake, which found nothing lower by over 0.02 eV.", "method": {"r²SCAN+rVV10": "Plane-wave PAW in the DFT code, with a cutoff of 510 eV (the middle of a smooth one), 3 × 3 k-points centred on Γ, Gaussian smearing of 0.15 eV extrapolated to zero, and a dipole correction. Sites and saddles were run without spin, unless a test of each found a lower magnetic state. Each site and saddle is converged to 0.03 eV/Å on DFT's own forces, and each saddle's DFT curvature along its path is negative or nearly zero, unless a doubt says otherwise. Forces had an SCF tolerance of 1e-6 eV an atom, which is looser than the default. Each energy had the default, and the program's search for lower electronic states.", "rev-vdW-DF2": "Converged in the same way in the same cell, with a cutoff of 420 eV. Its points began at r²SCAN+rVV10's, and it had no search of its own for other sites or paths.", "RPBE": "Converged in the same way in the same cell, with a cutoff of 420 eV. Its points began at r²SCAN+rVV10's, and it had no search of its own for other sites or paths.", "search": "The learned potential PET-OMat-S v1.0.0 and then PET-MAD-S v1.6.0, corrected to this case's 16 r²SCAN+rVV10 points, proposed the structures. From 5 unlike places it found 2 sites and traced 2 paths between sites. Exchange with the surface's atoms isn't covered. Every energy here is DFT's, but which sites a saddle joins, and the stability of each point in other directions, rest on that corrected potential.", "left_out": "The energies have no zero-point or thermal part, and no spin–orbit coupling. The cell is neutral, and the surface has no defects but those named."}, "known_errors": ["Against 87 measured barriers on flat faces, mostly of metals, r²SCAN+rVV10's median error is 26% (0.08 eV), more often too high than too low, which misses our mark of 20%. Between cases that share an adatom or a substrate and differ by over 0.1 eV, it has the right order in 169 of 186 pairs, with a mean error of 47% of the mean difference. The measurements have errors too, and those of different laboratories sometimes differ severalfold. Only 9 of them aren't on metals (Ge(001), Si(001), TiO2(110), graphene), and there the median error is 31% (0.09 eV), or 26% in PBEsol.", "Against 26 measured adsorption energies of metal atoms, nearly all on metals, r²SCAN+rVV10's median error is 26% (0.53 eV; always guessing the measured median gives 15%), and it binds too strongly in 21. That misses our mark of 10%.", "A harder search from other starts, begun on another potential, was made for 19 random cases of this sort (4 slower ones, on the less symmetric faces above all, had not ended, and may do worse). It changed 1 of 18 barriers by over 0.03 eV (+0.12 eV), and 3 more had a value in only one of the searches. Rearranged structures are only met by chance, and it met one over 0.1 eV below the usual search's lowest in 4 of those cases. In one its lowest site was 0.1 eV (3%) lower.", "Thicker or wider slabs of this sort weren't tried with an adatom."], "meanings": "An adsorption energy is from the clean slab and the free atom, and is negative where the atom binds. A barrier for hopping is the highest saddle on the lowest route that was found from the adatom's lowest site to a copy of it, less that site's energy. A structure counts as rearranged, and not as a site, if an atom of the slab has left its place, or if the adatom lies over 2 Å below where it would touch the slab from above (by covalent radii).", "energies_eV": {"barrier for hopping, in the easiest direction": {"r²SCAN+rVV10": 0.545, "rev-vdW-DF2": 0.486, "RPBE": 0.474}, "barrier for hopping, in any other direction": {"r²SCAN+rVV10": 0.61, "rev-vdW-DF2": 0.565, "RPBE": 0.522}, "adsorption energy": {"r²SCAN+rVV10": -3.722, "rev-vdW-DF2": -3.655, "RPBE": -2.983}}, "agreement_between_methods": ["The barrier for hopping spans 0.071 eV among these 3 methods, or 14% of their mean size.", "The adsorption energy spans 0.739 eV among these 3 methods, or 21% of their mean size.", "They agree on the sign of each energy that more than one of them gives."], "rates_per_second": {"about": "At 25, 100, 250 and 400 °C, for crossing one copy of that saddle from the site that its barrier counts from, by transition-state theory with no tunnelling or recrossing. Every method takes r²SCAN+rVV10's prefactors, which treat the adatom alone, on a held slab, as a quantum harmonic oscillator. The prefactors haven't been checked against measurements, and an error of 0.1 eV in a barrier changes a rate 49-fold at 25 °C and 5.6-fold at 400 °C.", "hopping, in the easiest direction": {"prefactor": "2.7e12, 2.7e12, 2.7e12, 2.7e12 (from vibrations of 2.2, 2.4 and 4.7 THz at the site, and 1.9 and 4.9 THz across the saddle)", "r²SCAN+rVV10": "1.7e3, 1.2e5, 1.5e7, 2.2e8", "rev-vdW-DF2": "1.7e4, 7.4e5, 5.6e7, 6.2e8", "RPBE": "2.6e4, 1.1e6, 7.3e7, 7.6e8", "fastest_over_slowest": "16, 9.1, 4.8, 3.4"}, "hopping, in any other direction": {"prefactor": "1.8e12, 1.8e12, 1.8e12, 1.8e12 (from vibrations of 2.2, 2.4 and 4.7 THz at the site, and 2.9 and 4.6 THz across the saddle)", "r²SCAN+rVV10": "8.9e1, 1.0e4, 2.4e6, 4.9e7", "rev-vdW-DF2": "5.1e2, 4.2e4, 6.5e6, 1.1e8", "RPBE": "2.7e3, 1.6e5, 1.7e7, 2.2e8", "fastest_over_slowest": "31, 15, 7, 4.6"}}, "routes_in_r²SCAN+rVV10": {"barrier for hopping, in the easiest direction": "The route runs along [001]. On the corrected potential the route has 1 move, of 2.9 Å, and advances by (2.9, 0.0) Å.", "barrier for hopping, in any other direction": "The route runs across [001]. On the corrected potential the route has 2 moves, of 2.4 and 2.5 Å, and advances by (0.0, -4.0) Å."}, "sites_and_saddles_in_r²SCAN+rVV10": {"lowest site": {"nearest_neighbours_A": "2 Ni at 2.54, 2 Al at 2.81", "height_over_the_clean_slab's_outermost_atom_A": 1.92, "most_displaced_atom_of_the_slab": "Ni, by 0.07 Å", "adatom's_Bader_charge_e": -0.44, "adatom's_Hirshfeld_moment_muB": 0.0, "change_in_the_work_function_eV": -0.04, "atoms_around_the_adatom_A": "Sb 0.00 0.00 0.00; Ni -1.48 0.00 -2.06; Ni 1.48 0.00 -2.06; Al 0.00 2.08 -1.89; Al 0.00 -2.08 -1.89; Al 0.00 0.00 -3.99; Al -2.86 2.03 -1.93; Al -2.86 -2.03 -1.93; Al 2.86 2.03 -1.93; Al 2.86 -2.03 -1.93"}, "saddle of the hop in the easiest direction": {"energy_over_the_lowest_site_eV": 0.545, "nearest_neighbours_A": "1 Ni at 2.44, 2 Al at 2.76", "height_over_the_clean_slab's_outermost_atom_A": 2.02, "most_displaced_atom_of_the_slab": "Ni, by 0.18 Å", "adatom's_Bader_charge_e": -0.54, "adatom's_Hirshfeld_moment_muB": 0.0, "change_in_the_work_function_eV": -0.09, "adatom's_rough_share_of_the_motion_along_the_path": 0.86, "atoms_around_the_adatom_A": "Sb 0.00 0.00 0.00; Ni 0.00 -1.00 -2.23; Al -1.43 1.23 -2.01; Al 1.43 1.23 -2.01; Ni -2.83 -0.85 -2.19; Ni 2.83 -0.85 -2.19; Al -1.43 -2.92 -2.03; Al 1.43 -2.92 -2.03; Ni 0.00 3.23 -2.21"}, "saddle of the hop in another direction": {"energy_over_the_lowest_site_eV": 0.61, "nearest_neighbours_A": "2 Al at 2.62, 1 Ni at 2.71, 1 Ni at 3.01", "height_over_the_clean_slab's_outermost_atom_A": 1.98, "most_displaced_atom_of_the_slab": "Al, by 0.17 Å", "adatom's_Bader_charge_e": -0.73, "adatom's_Hirshfeld_moment_muB": 0.0, "change_in_the_work_function_eV": -0.08, "adatom's_rough_share_of_the_motion_along_the_path": 0.92, "atoms_around_the_adatom_A": "Sb 0.00 0.00 0.00; Al 1.58 -0.26 -2.07; Al -1.58 -0.26 -2.07; Ni 0.00 1.74 -2.08; Ni 0.00 -2.18 -2.07; Ni 2.94 1.80 -2.19; Ni -2.94 1.80 -2.19; Ni 0.00 -0.24 -4.09"}}, "clean_surface": {"work_function_eV": {"r²SCAN+rVV10": 4.87, "rev-vdW-DF2": 4.87, "RPBE": 4.61}, "top_layer's_d_band_centre_from_the_Fermi_level_eV": {"r²SCAN+rVV10": {"Ni": -1.64}}}, "free_atom": {"moment_muB": {"r²SCAN+rVV10": 3.0, "rev-vdW-DF2": 3.0, "RPBE": 3.0}}, "run_times": ["r²SCAN+rVV10 relaxation of a clean slab (64 atoms): 407 s on 16 vCPUs (AMD EPYC).", "search for sites and paths on the learned potential PET-OMat-S v1.0.0 (65 atoms): 59 s on 8 vCPUs (AMD EPYC).", "r²SCAN+rVV10 single points that steer the search in the DFT code, 2 runs (65 atoms): 13 to 25 s each on one H100.", "search for sites and paths on the learned potential PET-MAD-S v1.6.0, corrected to the DFT points so far, 3 runs (65 atoms): 92 to 159 s each on 8 vCPUs (AMD EPYC, Intel Xeon).", "r²SCAN+rVV10 points that settle a minimum, and its search for lower states, in the DFT code, 2 runs (65 atoms): 35 to 60 s each on one H100.", "r²SCAN+rVV10 points that settle a saddle, and its search for lower states, in the DFT code, 2 runs (65 atoms): 38 to 56 s each on one H100.", "r²SCAN+rVV10 single point of a clean slab, with the search for lower states, in the DFT code (64 atoms): 502 s on 16 vCPUs (AMD EPYC).", "r²SCAN+rVV10 states of a free atom in the DFT code (1 atoms): 122 s on 8 vCPUs (AMD EPYC).", "r²SCAN+rVV10 single points for the adatom's vibrations in the DFT code, 3 runs (65 atoms): 19 to 31 s each on one H100.", "rev-vdW-DF2 relaxation of a clean slab, 2 runs (64 atoms): 36 to 160 s each on 16 vCPUs (AMD EPYC).", "rev-vdW-DF2 single point of a clean slab, with the search for lower states, in the DFT code (64 atoms): 246 s on 16 vCPUs (Intel Xeon).", "rev-vdW-DF2 states of a free atom in the DFT code (1 atoms): 35 s on 8 vCPUs (Intel Xeon).", "rev-vdW-DF2 points that settle a minimum, and its search for lower states, in the DFT code (65 atoms): 47 s on one H100.", "rev-vdW-DF2 points that settle a saddle, and its search for lower states, in the DFT code, 2 runs (65 atoms): 32 to 35 s each on one H100.", "RPBE relaxation of a clean slab, 2 runs (64 atoms): 27 to 177 s each on 16 vCPUs (AMD EPYC).", "RPBE single point of a clean slab, with the search for lower states, in the DFT code (64 atoms): 148 s on 16 vCPUs (AMD EPYC).", "RPBE states of a free atom in the DFT code (1 atoms): 14 s on 8 vCPUs (AMD EPYC).", "RPBE points that settle a minimum, and its search for lower states, in the DFT code (65 atoms): 31 s on one H100.", "RPBE points that settle a saddle, and its search for lower states, in the DFT code, 2 runs (65 atoms): 31 to 37 s each on one H100."]}